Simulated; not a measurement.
{"formula": "ScMgAu2Zn2", "space_group": "P-3m1", "property": "orbital make-up of the electronic states", "method": {"name": "r²SCAN, with Löwdin's projections of the states", "program": "our DFT code", "known_error": "In our tests on 61 crystals, our DFT code and VASP agreed within 0.05 eV on a centre and 1 point on a share nine times in ten, but another choice of orbitals often changes a share by 10 to 60% of itself, and typically moves a centre by 0.1 eV, or by 0.3 for an early metal's d and 0.7 for a metal's p."}, "notes": ["Our DFT code projects the states on free atoms' orbitals, made orthogonal by Löwdin's method, and our own script averages over energy, so counts and shares are approximate.", "A shell's centre is the mean energy of the middle 80% of its filled states, over all its element's atoms, and its marks are the means around their 10% and 90% points. Its count includes its share of the bonds, so a formally empty shell has one too.", "In our tests against measurement (in arXiv:1505.05245 and arXiv:2007.11150), r²SCAN put the d states of Zn and Cd 1.6 to 3.2 eV too high.", "Energies are from the Fermi level, and states are counted down to −12 eV, or −17 for Sc 3d and Zn 3d. A shell may have gaps between its marks, so its centre is a mean and needn't be a level. Weight in a distant band can pull a mark far out, and the centre too.", "Densities of states are of both spins, and are converged to about 5%, except beside narrow peaks and in dips. Those at the Fermi level are averaged over about 0.1 eV, so beside a steep edge they take in its tail.", "The d shell of Sc is wide enough to take in part of the neighbours' states, so its weight in the filled states and at the Fermi level can be too high.", "These states are calculated without spin–orbit coupling, which would split Au 5d."], "caution": "Some of these results are doubtful; see the notes after them.", "structure": {"cell": {"a": 4.439, "c": 6.154}, "sites": [["Sc", "1a", 0, 0, 0], ["Mg", "1b", 0, 0, 0.5], ["Au", "2d", "1/3", "2/3", 0.2509], ["Zn", "2d", "1/3", "2/3", 0.7387]], "relaxed_in": "r²SCAN", "starting_structure": "a calculated one from the Alexandria database"}, "values": {"filled_shells": {"Sc 3d": {"electrons_per_atom": 2.1, "centre_eV": -2.1, "lower_mark_eV": -6.0, "upper_mark_eV": -0.2}, "Au 5d": {"electrons_per_atom": 9.7, "centre_eV": -5.09, "lower_mark_eV": -6.5, "upper_mark_eV": -4.2}, "Zn 3d": {"electrons_per_atom": 10.0, "centre_eV": -7.55, "lower_mark_eV": -7.8, "upper_mark_eV": -6.7}}, "states_at_the_fermi_level_per_eV_per_atom": 0.46, "mean_states_per_eV_per_atom_in_ranges_from_the_fermi_level": {"−1.5 to 0 eV": 0.38, "−0.3 to 0 eV": 0.44, "0 to 0.3 eV": 0.47, "0 to 1.5 eV": 0.43}, "shares_at_the_fermi_level_percent": {"Sc 3d": 45, "Au 5d": 5, "Zn 3d": 1, "the rest": 49}, "states_at_the_fermi_level_per_eV_per_atom_of_its_element": {"Sc 3d": 1.24, "Au 5d": 0.064, "Zn 3d": 0.007}}, "ground_state": {"method": "r²SCAN", "program": "our DFT code", "energy_above_hull_meV_per_atom": 5, "magnetic_order": "none"}, "notes_on_the_results": {"notes": ["Within 1.5 eV of the Fermi level the density of states, per eV and atom and averaged over about 0.1 eV, is highest (0.50) at the upper end of that range. Within 1.5 eV of the Fermi level it is lowest (0.29) at the lower end of that range.", "The rest of the states lies in shells that aren't named, such as most elements' outer s, or in no orbital, as between the atoms. At the Fermi level it is so large that the named shells are a poor description. Most metals' empty p shells aren't projected on, so their neighbours' counts and shares take in part of that weight."]}, "run_times": {"this_property": ["Our DFT code, r²SCAN single point with density of states (6 atoms, 486 k-points, 3,179-point k-mesh for the density of states): 12 s on 16 vCPUs (AMD EPYC)."]}}